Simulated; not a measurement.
{"formula": "Rb3Sc(OH)6", "space_group": "R-3c", "property": "phonon spectrum", "method": {"name": "harmonic phonons by finite displacements in r²SCAN", "program": "Our DFT code for the forces and phonopy 4.13 for the interpolation, with our own scripts for the force constants and sums", "known_error": "In our tests of r²SCAN, 11 of 136 crystals with a measured structure had an imaginary mode, and in 7 crystals whose lowest mode was at 20i to 73i cm⁻¹, VASP's lay within 9 cm⁻¹ of it."}, "notes": ["The force constants are from frozen waves at 4 distinct wavevectors, on a superlattice that is at least 15 Å across.", "The LO–TO splitting is from Born charges and ε∞ found by perturbation theory in our DFT code with r²SCAN.", "The optical frequencies at Γ are without the shift of the longitudinal modes.", "The zone's boundary is listed only where a wave doubles the cell.", "The dispersion's lines are in the reciprocal axes of the conventional cell, and run from Γ up to the wave that doubles the primitive cell. A point with * is interpolated, which is least sure for the lowest branches, and can make a real mode imaginary. At ζ = 0 the longitudinal modes have their shift for that direction. Only the lowest and the highest modes are listed, and … stands for the rest.", "A negative frequency is an imaginary one.", "Wavevectors q are in the reciprocal axes of the conventional cell.", "The remaining notes are on the crystal's structure and ground state.", "The gap in r²SCAN is typically 20 to 30% too narrow, by our tests."], "caution": "Some of these results are doubtful; see the notes after them.", "values": {"has_imaginary_modes": true, "most_imaginary_frequency_cm-1": -82, "most_imaginary_at": "Γ", "highest_frequency_cm-1": 3808, "optical_frequencies_at_gamma_cm-1": [-82, 32, 46, 46, 49, 49, 65, 69, 69, 74, 77, 77, 80, 85, 90, 90, 107, 110, 110, 115, 117, 119, 119, 123, 134, 135, 135, 148, 148, 172, 182, 182, 193, 193, 200, 227, 227, 240, 240, 264, 264, 266, 266, 285, 286, 333, 334, 334, 335, 335, 339, 360, 360, 383, 386, 386, 400, 400, 408, 414, 414, 455, 456, 461, 461, 482, 482, 533, 533, 575, 585, 585, 591, 693, 712, 717, 723, 736, 736, 741, 741, 3799, 3799, 3800, 3800, 3801, 3803, 3803, 3803, 3804, 3804, 3805, 3805], "highest_longitudinal_frequency_at_gamma_cm-1": 3808, "frequencies_at_zone_boundary_cm-1": {"q = (0, 1/2, 1)": [-47, 37, 42, 49, 51, 54, 56, 61, 63, 72, 72, 73, 74, 76, 76, 83, 86, 89, 98, 102, 107, 110, 110, 118, 120, 123, 126, 132, 134, 134, 139, 145, 178, 182, 185, 192, 196, 208, 228, 234, 243, 247, 251, 257, 259, 261, 281, 286, 315, 331, 331, 337, 339, 343, 354, 359, 390, 394, 404, 409, 409, 428, 436, 452, 458, 458, 466, 470, 475, 492, 543, 556, 571, 577, 592, 596, 696, 708, 709, 724, 731, 736, 739, 750, 3799, 3799, 3799, 3799, 3802, 3803, 3803, 3803, 3804, 3804, 3805, 3806], "q = (1/2, 0, 1/2)": [13, 13, 41, 41, 48, 48, 52, 52, 64, 64, 74, 74, 78, 78, 79, 79, 86, 86, 95, 95, 106, 106, 113, 113, 121, 121, 136, 136, 140, 140, 143, 143, 186, 186, 188, 188, 208, 208, 229, 229, 241, 241, 258, 258, 266, 266, 282, 282, 331, 331, 338, 338, 340, 340, 374, 374, 377, 377, 397, 397, 402, 402, 456, 456, 460, 460, 466, 466, 470, 470, 560, 560, 578, 578, 584, 584, 705, 705, 715, 715, 735, 735, 746, 746, 3799, 3799, 3799, 3799, 3802, 3802, 3804, 3804, 3804, 3804, 3806, 3806], "q = (0, 0, 3/2)": [51, 51, 57, 57, 57, 57, 70, 70, 70, 70, 76, 76, 76, 76, 76, 76, 81, 81, 89, 89, 113, 113, 121, 121, 121, 121, 126, 126, 135, 135, 135, 135, 185, 185, 185, 185, 206, 206, 235, 235, 235, 235, 253, 253, 253, 253, 282, 282, 328, 328, 340, 340, 340, 340, 355, 355, 355, 355, 438, 438, 444, 444, 444, 444, 463, 463, 467, 467, 467, 467, 567, 567, 567, 567, 583, 583, 700, 700, 721, 721, 738, 738, 738, 738, 3799, 3799, 3799, 3799, 3802, 3802, 3803, 3803, 3803, 3803, 3806, 3806]}, "dispersion_cm-1": {"(ζ, 0, 0)": {"ζ = 0": [-82, 0, 0, 0, 32, 46, 49, 49, 57, 65, 69, 69, 74, 77, 80, 85, 85, 90, 90, 107, "…", 3803, 3803, 3803, 3804, 3804, 3805, 3805], "ζ = 3/4*": [-42, 40, 43, 52, 56, 56, 58, 60, 67, 72, 72, 74, 74, 77, 78, 80, "…", 3803, 3803, 3804, 3804, 3805, 3806], "ζ = 3/2": [-47, 37, 42, 49, 51, 54, 56, 61, 63, 72, 72, 73, 74, 76, 76, "…", 3803, 3803, 3804, 3804, 3805, 3806]}, "(ζ, ζ, 0)": {"ζ = 0": [-82, 0, 0, 0, 32, 46, 49, 49, 57, 65, 69, 69, 74, 77, 80, 85, 85, 90, 90, 107, "…", 3803, 3803, 3803, 3804, 3804, 3805, 3805], "ζ = 1/3*": [-58, 30, 36, 43, 48, 54, 56, 63, 67, 68, 70, 70, 74, 75, 79, "…", 3803, 3804, 3804, 3805, 3806], "ζ = 1/2": [-47, 37, 42, 49, 51, 54, 56, 61, 63, 72, 72, 73, 74, 76, 76, "…", 3803, 3803, 3804, 3804, 3805, 3806]}, "(0, 0, ζ)": {"ζ = 0": [0, 0, 0, 32, 46, 46, 49, 49, 64, 65, 69, 69, 74, 77, 77, 80, 86, 90, 90, 107, 110, 110, 117, "…", 3803, 3803, 3803, 3804, 3804, 3805, 3808], "ζ = 3/4*": [-19, 38, 38, 51, 51, 58, 58, 58, 67, 72, 72, 72, 73, 75, 75, 83, 87, 89, 89, 98, 104, "…", 3802, 3803, 3803, 3804, 3804, 3805, 3806], "ζ = 1*": [-32, 48, 48, 54, 54, 59, 60, 60, 72, 72, 72, 74, 76, 76, 76, 81, 86, 86, 89, 93, 97, 119, 119, "…", 3803, 3803, 3803, 3804, 3804, 3805, 3806], "ζ = 3/2": [51, 51, 57, 57, 57, 57, 70, 70, 70, 70, 76, 76, 76, 76, 76, 76, 81, 81, 89, 89, 113, 113, 121, 121, 121, 121, 126, 126, 135, 135, 135, 135, 185, 185, 185, 185, 206, 206, 235, 235, 235, 235, 253, 253, 253, 253, "…", 738, 738, 738, 738, 3799, 3799, 3799, 3799, 3802, 3802, 3803, 3803, 3803, 3803, 3806, 3806]}}, "density_of_states": {"bin_width_cm-1": 200, "percent_of_modes": [38, 23, 18, 8, 0, 0, 0, 0, 0, 0, 0, 0, 0, 0, 0, 0, 0, 0, 4, 8], "percent_imaginary": 0.7}, "mean_frequency_cm-1": null, "zero_point_energy_meV_per_atom": null, "vibrational_entropy_J_per_K_mol_atoms": null, "isochoric_heat_capacity_J_per_K_mol_atoms": null}, "structure": {"cell": {"a": 11.376, "c": 11.408}, "sites": [["Rb", "18e", 0.3792, 0, 0.25], ["Sc", "6b", 0, 0, 0], ["O", "36f", 0.0162, 0.1603, 0.3913], ["H", "36f", 0.0563, 0.158, 0.3177]], "relaxed_in": "r²SCAN", "starting_structure": "a calculated one from the Materials Project"}, "ground_state": {"method": "r²SCAN", "program": "our DFT code", "energy_above_hull_meV_per_atom": 10, "magnetic_order": "none"}, "notes_on_the_results": {"notes": ["There are imaginary modes at 2 of the 4 wavevectors that were calculated. The lowest calculated mode is 82i cm⁻¹ at Γ. It has 53% of its kinetic energy on O, 21% on Rb and 19% on H. H moves furthest. So the crystal would distort at 0 K, unless zero-point motion prevents it. Heat can make such a structure stable, which harmonic phonons can't show.", "The sums over the modes don't count as values, since they need every mode to be real. With every imaginary mode, which is 0.7% of all, taken as a real one of the same size, the sums over the zone give a mean frequency of 732 cm⁻¹, a zero-point energy of 136.1 meV per atom, and at 298 K an entropy of 23.7 and a heat capacity of 17.8 J/(K·mol of atoms). The lowest gap in the spectrum runs from 164 to 172 cm⁻¹."]}, "run_times": {"this_property": ["Our DFT code, r²SCAN single point (32 atoms, 24 k-points): 9 s on 4 vCPUs (AMD EPYC).", "Our DFT code, r²SCAN single point, 77 runs: from 8 s (32 atoms, 24 k-points) to 22 s (64 atoms, 12 k-points) on 16 vCPUs, summing to 21 min.", "Our DFT code, r²SCAN DFPT permittivity and Born charges with their ground state (32 atoms, 3×3×3 k-mesh, further k-points of its own for the field's response): 20 s on 16 vCPUs (AMD EPYC).", "phonopy, phonon spectrum and thermal properties from given force constants (32 atoms): 6 s on 4 vCPUs (AMD EPYC).", "phonopy, phonon density of states from given force constants (32 atoms): 3 s on 4 vCPUs (AMD EPYC).", "phonopy, phonon dispersion from given force constants (32 atoms): 2 s on 4 vCPUs (AMD EPYC).", "Together these used 5.6 vCPU-hours."]}}